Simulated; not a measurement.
{"formula": "TlMnPuBr6", "space_group": "P-31c", "property": "band gap", "method": {"name": "HSE06, without phonons or spin–orbit coupling", "program": "dft", "known_error": "We have no test on such magnets, and in our tests on four magnetic dioxides of actinides HSE06 missed the measured gap by 0.3 eV on average."}, "notes": ["The least direct gap is taken within one spin.", "Spin–orbit coupling, which is left out, may narrow this gap.", "In our tests on 202 insulators with thallium, it took 0.15 eV off the gap in the median, and up to 1.0.", "Excitations within a partly filled d shell can absorb light far below this gap.", "The remaining notes are on the crystal's structure and ground state.", "A partly filled 5f shell has several states in r²SCAN, and a calculation can end in one that is up to 0.1 eV per atom above the lowest, with another gap and another ranking of the magnetic orders.", "r²SCAN puts the filled 5f levels of plutonium too high and the empty ones too low, so the real gap may be much wider than r²SCAN's, as it was by 1.5 to 2 eV in our tests of three dioxides.", "r²SCAN+U+rVV10 can choose the wrong magnetic order, or give one to a crystal that really has none."], "caution": "The crystal's structure or ground state is in some doubt; see the notes after the results.", "structure": {"cell": {"a": 7.229, "c": 13.74}, "sites": [["Tl", "2b", 0, 0, 0], ["Mn", "2c", "1/3", "2/3", 0.25], ["Pu", "2d", "2/3", "1/3", 0.25], ["Br", "12i", 0.0186, 0.3795, 0.1342]], "relaxed_in": "r²SCAN+U+rVV10 (U = 1.7 eV on Mn)", "starting_structure": "a calculated one from the Alexandria database"}, "values": {"band_gap_eV": 3.08, "gap_type": "between opposite spins", "valence_top_at": "H", "conduction_bottom_at": "M", "least_direct_gap_eV": 3.31, "least_direct_gap_at": "Γ", "band_gap_with_spin_orbit_eV": null, "sizes_of_the_largest_moments_within_atomic_spheres_μB": {"Pu": 4.79, "Mn": 4.56}}, "ground_state": {"method": "r²SCAN+U+rVV10", "program": "dft", "energy_above_hull_meV_per_atom": 57, "band_gap_eV": 1.1, "band_gap_with_spin_orbit_eV": 0.94, "magnetic_order": "ferrimagnetic"}, "notes_on_the_results": {"notes": ["The valence top is in the spin of the positive moments, and the conduction bottom in the other.", "HSE06 with spin–orbit coupling isn't set up here for magnets. The change that the coupling makes in r²SCAN+U+rVV10 would leave a gap of 2.91 eV, but what it does to this partly filled shell there needn't hold in HSE06.", "The remaining notes are on the crystal's structure and ground state.", "The ground state's moments on plutonium are the spins alone, without the orbital moments that spin–orbit coupling brings. The real moments on plutonium, and their order, may be quite different, or they may vanish.", "A distortion to a lower symmetry strains the crystal by up to 0.6% and shifts atoms by up to 0.03 Å, which is averaged out in the structure that is given."]}, "run_times": {"this_property": ["HSE06 single point with band energies, 2 runs (18 atoms, 18 k-points, bands at 4 k-points, spin-polarised): 6.0 to 19 min each on 32 vCPUs (Intel Xeon).", "PBEsol+U single point, 2 runs (18 atoms, 4 k-points, spin-polarised): 24 to 60 s each on 4 vCPUs (Intel Xeon).", "PBEsol+U search for the lowest filling of the orbitals (18 atoms, 4 k-points, spin-polarised, light settings): 5.3 min on 4 vCPUs (Intel Xeon).", "Together these used 14 vCPU-hours."]}}